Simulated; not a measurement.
{"formula": "YBi2TaO7", "space_group": "Imma", "property": "orbital make-up of the electronic states", "method": {"name": "r²SCAN, with Löwdin's projections of the states", "program": "our DFT code", "known_error": "In our tests on 61 crystals, our DFT code and VASP agreed within 0.05 eV on a centre and 1 point on a share nine times in ten, but another choice of orbitals often changes a share by 10 to 60% of itself, and typically moves a centre by 0.1 eV, or by 0.3 for an early metal's d and 0.7 for a metal's p."}, "notes": ["Our DFT code projects the states on free atoms' orbitals, made orthogonal by Löwdin's method, and our own script averages over energy, so counts and shares are approximate.", "A shell's centre is the mean energy of the middle 80% of its filled states, over all its element's atoms, and its marks are the means around their 10% and 90% points. Its count includes its share of the bonds, so a formally empty shell has one too.", "What a shell has below the lowest energy that is counted, as in the 2s bands of N, O and F, is left out, so its count can be short.", "Energies are from the valence-band top, and states are counted down to −12 eV, or −17 for Bi 6s. A shell may have gaps between its marks, so its centre is a mean and needn't be a level. Weight in a distant band can pull a mark far out, and the centre too.", "The shares of the highest filled and the lowest empty state are means over any states that are degenerate with them. Those within 0.3 eV can differ, since a flatter band nearby can outweigh that state.", "The rest of the states lies in shells that aren't named, such as most elements' outer s, or in no orbital, as between the atoms. Most metals' empty p shells aren't projected on, so their neighbours' counts and shares take in part of that weight.", "The d shell of Y is wide enough to take in part of the neighbours' states, so its weight in the filled states can be too high.", "These states are calculated without spin–orbit coupling, which would split Bi 6p and Ta 5d.", "The remaining notes are on the crystal's structure and ground state.", "With spin–orbit coupling a gap in r²SCAN is usually too narrow, so it needn't be nearer the real one than the gap without."], "structure": {"cell": {"a": 7.599, "b": 7.675, "c": 10.812}, "sites": [["Y", "4c", 0.25, 0.25, 0.25], ["Bi", "4a", 0, 0, 0], ["Bi", "4d", 0.25, 0.25, 0.75], ["Ta", "4b", 0, 0, 0.5], ["O", "4e", 0, 0.25, 0.1406], ["O", "4e", 0, 0.25, 0.5191], ["O", "4e", 0, 0.25, 0.8691], ["O", "16j", 0.1918, 0.0119, 0.3734]], "relaxed_in": "r²SCAN", "starting_structure": "a calculated one from the Materials Project"}, "values": {"filled_shells": {"Y 4d": {"electrons_per_atom": 1.1, "centre_eV": -2.94, "lower_mark_eV": -5.0, "upper_mark_eV": -1.0}, "Bi 6s": {"electrons_per_atom": 1.9, "centre_eV": -8.41, "lower_mark_eV": -9.9, "upper_mark_eV": -0.6}, "Bi 6p": {"electrons_per_atom": 1.2, "centre_eV": -3.82, "lower_mark_eV": -5.0, "upper_mark_eV": -2.1}, "Ta 5d": {"electrons_per_atom": 2.3, "centre_eV": -4.15, "lower_mark_eV": -5.6, "upper_mark_eV": -2.4}, "O 2p": {"electrons_per_atom": 5.0, "centre_eV": -2.54, "lower_mark_eV": -4.8, "upper_mark_eV": -0.8}}, "shares_within_0.3_eV_of_the_valence_band_top_percent": {"O 2p": 77, "Bi 6s": 17, "Y 4d": 2, "Ta 5d": 1, "Bi 6p": 1, "the rest": 2}, "shares_within_0.3_eV_of_the_conduction_band_bottom_percent": {"Bi 6p": 66, "O 2p": 12, "Ta 5d": 10, "Y 4d": 2, "the rest": 10}, "shares_of_the_highest_filled_state_percent": {"O 2p": 79, "Bi 6s": 17, "Ta 5d": 1, "Y 4d": 1, "the rest": 2}, "shares_of_the_lowest_empty_state_percent": {"Bi 6p": 70, "O 2p": 9, "Ta 5d": 7, "Y 4d": 2, "Bi 6s": 1, "the rest": 11}}, "ground_state": {"method": "r²SCAN", "program": "our DFT code", "energy_above_hull_meV_per_atom": 76, "magnetic_order": "none"}, "notes_on_the_results": {"notes": ["The remaining notes are on the crystal's structure and ground state.", "Without spin–orbit coupling, a wide gap in r²SCAN of an oxide of Bi is typically within about 10% of the measured edge of absorption."]}, "run_times": {"this_property": ["Our DFT code, r²SCAN single point with density of states (22 atoms, 5×5×5 k-mesh, 11×11×11 k-mesh for the density of states): 55 s on 16 vCPUs (AMD EPYC)."]}}